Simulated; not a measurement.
{"formula": "MgV2O6", "space_group": "C2/m", "property": "relaxed structure and ground state", "method": {"name": "PBEsol", "program": "VASP 6.6.1", "in_general": "The crystal is relaxed with density functional theory in VASP, a plane-wave PAW code, using PBEsol, a GGA functional, with spin. DFT starts from a learned potential's guess (PET-MAD or PET-OMat) where that lies near the starting structure, and from the starting structure too where the guess goes far. A few collinear magnetic orders are tried wherever a moment survives, and the relaxation keeps the starting symmetry unless such an order lowers it. All this is at 0 K, for perfectly ordered crystals, without zero-point energy, spin–orbit coupling, a Hubbard U or long-range dispersion forces. VASP gives the energies, forces and stresses, and our own optimiser moves the atoms and the cell, with the stress corrected for the finite cutoff."}, "values": {"volume_Å3_per_atom": 11.01, "density_g_per_cm3": 3.72, "formation_energy_eV_per_atom": -2.501, "band_gap_eV": 2.6, "least_direct_gap_eV": 2.61, "magnetic_order": "none"}, "structure": {"cell": {"a": 9.277, "b": 3.462, "c": 6.702, "beta": 113}, "sites": [["Mg", "2a", 0, 0, 0], ["V", "4i", 0.1896, 0, 0.6516], ["O", "4i", 0.0339, 0, 0.7176], ["O", "4i", 0.3092, 0, 0.4382], ["O", "4i", 0.3464, 0, 0.8859]], "relaxed_in": "PBEsol", "starting_structure": "a measured one from the Crystallography Open Database", "before_relaxation": {"space_group": "C2/m", "cell": {"a": 9.279, "b": 3.502, "c": 6.731, "beta": 111.77}, "sites": [["Mg", "2a", 0, 0, 0], ["V", "4i", 0.1949, 0, 0.6564], ["O", "4i", 0.0393, 0, 0.7236], ["O", "4i", 0.307, 0, 0.4348], ["O", "4i", 0.3483, 0, 0.8867]]}}, "measured": ["Measured at an unlisted temperature: a = 9.279 Å, b = 3.502 Å, c = 6.731 Å and β = 111.77° (Ng and Calvo, Canadian Journal of Chemistry 50, 3619, 1972; COD 1522587). The relaxed volume is 2.5% smaller. In the measured cell, the relaxed fractional coordinates put every atom within 0.06 Å of its measured place."], "notes_on_the_results": {"notes": ["Relaxed MgV₂O₆: space group C2/m, 9 atoms in the primitive cell, 11.01 Å³ per atom, 3.72 g/cm³", "Neighbours: Mg has 6 O (2 at 2.04 and 4 at 2.18 Å) [MgO₆ octahedron, angles 75 to 105°]. V has 5 O (2 at 1.67, 2 at 1.83 and 1 at 2.13 Å) [distorted VO₅ square pyramid; 1 more O at 2.53 Å]. O1 has 1 V at 1.67 Å and 1 Mg at 2.04 Å. O2 has 3 V (2 at 1.83 and 1 at 2.13 Å, the nearest two 141° apart). O3 has 1 V at 1.67 Å and 2 Mg at 2.18 Å. The shortest V–V distance is 3.19 Å, Mg–V 3.39 Å and Mg–Mg 3.46 Å.", "DFT ends in this structure from the starting structure.", "Formation energy: −2.501 eV per atom, from hcp Mg (space group P6_3/mmc), bcc V (space group Im-3m) and O₂ molecules.", "Magnetism: no moments survive from a start with parallel spins.", "Band gap (PBEsol): 2.60 eV, indirect, from the zone-boundary point k = (0.5, 0.5, −0.5) to a point near k = (0.58, 0.37, −0.58). At their nearest, the two edges' k-points lie 0.25 Å⁻¹ apart. The least direct gap is 2.61 eV, at a point near k = (0.52, 0.38, −0.62). Here k is in the reciprocal axes of the conventional cell."]}, "run_times": {"this_calculation": ["VASP, PBEsol single point, 4 runs (9 atoms): from 31 s (60 k-points, spin-polarised, light settings) to 63 s (200 k-points) on 16 vCPUs (AMD EPYC), summing to 3.2 min.", "The learned potential PET-OMat, finite-difference Hessian to precondition DFT's relaxation, 3 runs (9 atoms): 7 to 10 s each on 4 vCPUs (AMD EPYC), summing to 27 s.", "VASP, PBEsol relaxation, 3 runs (9 atoms): from 55 s (60 k-points, 3 steps) to 83 s (50 k-points, 5 steps) on 16 vCPUs (AMD EPYC), summing to 3.3 min.", "VASP, PBEsol single point with band energies (9 atoms, 108 k-points, bands at 353 k-points): 1.9 min on 16 vCPUs (AMD EPYC).", "Together these used 2.3 vCPU-hours."]}}